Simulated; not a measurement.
{"formula": "Cs2HgCl4", "space_group": "Pnma", "property": "the elastic constants, and the bulk, shear and Young's moduli", "method": {"name": "small strains, starting from the crystal as relaxed in SCAN", "program": "VASP 6.6.1", "run_in": "SCAN", "as_run": ["VASP strained the relaxed crystal, in SCAN."], "in_general": "The cell is strained slightly along each independent direction, its atoms are relaxed, and the elastic constants are read from the stresses, in the ground state's own method and magnetic order. The moduli are Hill's means for a dense polycrystal at 0 K. They say how a perfect crystal gives at first, and nothing of when it yields or breaks. Our DFT code, VASP or ABINIT gives the forces and stresses, and our own scripts fit the constants to them. Outside our DFT code they also relax the atoms, and they correct VASP's stress for its cutoff."}, "notes": ["VASP strained the relaxed crystal, in SCAN."], "caution": "Some of these results are doubtful; see the notes after them.", "structure": {"cell": {"a": 9.876, "b": 7.477, "c": 13.514}, "sites": [["Cs", "4c", 0.0136, 0.25, 0.1767], ["Cs", "4c", 0.3882, 0.25, 0.9242], ["Hg", "4c", 0.2935, 0.25, 0.5746], ["Cl", "4c", 0.0404, 0.25, 0.9151], ["Cl", "4c", 0.1738, 0.25, 0.4087], ["Cl", "8d", 0.1797, 0.5112, 0.6552]], "relaxed_in": "SCAN", "starting_structure": "a calculated one from the Materials Project"}, "values": {"bulk_modulus_in_GPa": null, "shear_modulus_in_GPa": null, "Young's_modulus_in_GPa": null}, "notes_on_the_results": {"notes": ["Stiffness: a strain of about 1% moves atoms by up to 0.16 Å, too far for the stresses to be taken as linear in it, so there are no reliable elastic constants. The crystal is very soft along that motion, or unstable. Atoms of the site Cl3 move furthest, one of them roughly along [12−1], under the strain ε₃ = −1%, ε₆ = +1.5% (x along a and y in the plane of a and b).", "A linear fit to the stresses all the same gives, in GPa, C₁₁ = 32.7, C₁₂ = 6.9, C₁₃ = 8.8, C₂₂ = 19.8, C₂₃ = 5.1, C₃₃ = 10.1, C₄₄ = 1.8, C₅₅ = 3.8, C₆₆ = 3.9 (atoms relaxed under strains of about 1%, x along a and y in the plane of a and b). Hill's mean of those gives a bulk modulus of 10.2 GPa and a shear modulus of 4.1 GPa. These numbers may be far off, and don't count as results."]}, "run_times": {"this_calculation": ["The learned potential PET-OMat, finite-difference Hessian to precondition DFT's relaxation, 6 runs (28 atoms): 11 to 14 s each on 4 vCPUs (AMD EPYC), summing to 77 s.", "VASP, SCAN relaxation in a fixed cell for the elastic constants, unconverged, 6 runs (28 atoms, 24 k-points, 26 steps): 2.4 to 5.3 h each on 16 vCPUs (AMD EPYC), summing to 21 h.", "VASP, SCAN single point for the elastic constants, 6 runs (28 atoms, 24 k-points): 6.7 to 11 min each on 16 vCPUs, summing to 53 min.", "Together these used 355 vCPU-hours."]}}